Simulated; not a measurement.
{"formula": "Ca2Pd2As", "space_group": "Immm", "property": "electric field gradients and quadrupole couplings", "method": {"name": "r²SCAN", "program": "dft", "known_error": "In our tests on 74 crystals, 83 quadrupole couplings of various elements lay typically 10% from the measured ones, and within 25% four times in five, though small ones can be far off."}, "notes": ["The gradients are for atoms at rest. Vzz is the tensor's principal value of largest size. A coupling is the size of eQVzz/h, for the isotope's tabulated quadrupole moment Q (Stone, IAEA, INDC(NDS)-0833, 2021)."], "caution": "Some of these results are doubtful; see the notes after them.", "values": {"sites": {"Ca": {"Vzz_1e21_V_per_m2": 2.2, "asymmetry": 0.47, "isotope": "43Ca", "quadrupole_coupling_size_MHz": 2.17, "highest_NQR_line_MHz": 0.455}, "Pd": {"Vzz_1e21_V_per_m2": null}, "As": {"Vzz_1e21_V_per_m2": -7.56, "asymmetry": 0.52, "Vzz_axis": "along c", "isotope": "75As", "quadrupole_coupling_size_MHz": 56.8, "highest_NQR_line_MHz": 29.7}}}, "structure": {"cell": {"a": 4.402, "b": 5.537, "c": 8.557}, "sites": [["Ca", "4i", 0, 0, 0.3042], ["Pd", "4g", 0, 0.2542, 0], ["As", "2b", 0, 0.5, 0.5]], "relaxed_in": "r²SCAN", "starting_structure": "a calculated one from the Alexandria database"}, "ground_state": {"method": "r²SCAN", "program": "dft", "energy_above_hull_meV_per_atom": 80, "magnetic_order": "none"}, "notes_on_the_results": {"notes": ["In 10²¹ V/m², Vzz comes out as +17.4 (asymmetry 0.50) at Pd. That isn't given as a value, since it's what is left of large parts that cancel, on which our codes have disagreed.", "By Löwdin's projections, As's p orbital along the axis of Vzz holds 1.43 electrons, and the two across it 1.26 each on average. These counts move charge from anions to cations, so they compare only between sites with like neighbours, and to about 0.03 electron. In our tests an imbalance of under 0.2 electron followed the gradient poorly.", "At Ca, a coarser mesh of k-points may change the gradient by up to a quarter, or by 0.04 × 10²¹ V/m² where it is small."]}, "run_times": {"this_property": ["r²SCAN single point with electric field gradients (5 atoms, 4,000 k-points): 9 s on 16 vCPUs (AMD EPYC).", "r²SCAN single point with electric field gradients (5 atoms, 1,944 k-points): 22 s on 4 vCPUs (AMD EPYC).", "r²SCAN single point (5 atoms, 864 k-points): 18 s on 4 vCPUs (AMD EPYC).", "Together these used 5.1 vCPU-minutes."]}}